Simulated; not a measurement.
{"formula": "Na2YInBr6", "space_group": "R3", "property": "orbital make-up of the electronic states", "method": {"name": "r²SCAN+rVV10, with Löwdin's projections of the states", "program": "our DFT code", "known_error": "In our tests on 61 crystals, our DFT code and VASP agreed within 0.05 eV on a centre and 1 point on a share nine times in ten, but another choice of orbitals often changes a share by 10 to 60% of itself, and typically moves a centre by 0.1 eV, or by 0.3 for an early metal's d and 0.7 for a metal's p."}, "notes": ["Our DFT code projects the states on free atoms' orbitals, made orthogonal by Löwdin's method, and our own script averages over energy, so counts and shares are approximate.", "A shell's centre is the mean energy of the middle 80% of its filled states, over all its element's atoms, and its marks are the means around their 10% and 90% points. Its count includes its share of the bonds, so a formally empty shell has one too.", "Energies are from the valence-band top, and states are counted down to −17 eV. A shell may have gaps between its marks, so its centre is a mean and needn't be a level. Weight in a distant band can pull a mark far out, and the centre too.", "The shares of the highest filled and the lowest empty state are means over any states that are degenerate with them. Those within 0.3 eV can differ, since a flatter band nearby can outweigh that state.", "The rest of the states lies in shells that aren't named, such as most elements' outer s, or in no orbital, as between the atoms. Most metals' empty p shells aren't projected on, so their neighbours' counts and shares take in part of that weight.", "The d shell of Y is wide enough to take in part of the neighbours' states, so its weight in the filled states can be too high.", "These states are calculated without spin–orbit coupling, which would split Br 4p and In 5p.", "The remaining notes are on the crystal's structure and ground state.", "The gap of a halide in r²SCAN+rVV10 is typically 25 to 35% too narrow, by our tests."], "structure": {"cell": {"a": 7.413, "c": 20.262}, "sites": [["Na", "3a", 0, 0, 0], ["Na", "3a", 0, 0, 0.4826], ["Y", "3a", 0, 0, 0.6745], ["In", "3a", 0, 0, 0.1949], ["Br", "9b", 0.006, 0.3237, 0.7468], ["Br", "9b", 0.0177, 0.6154, 0.2529]], "relaxed_in": "r²SCAN+rVV10", "starting_structure": "a calculated one from the Alexandria database"}, "values": {"filled_shells": {"Y 4d": {"electrons_per_atom": 1.6, "centre_eV": null, "lower_mark_eV": null, "upper_mark_eV": -1.8}, "In 5s": {"electrons_per_atom": 1.9, "centre_eV": -2.16, "lower_mark_eV": -4.3, "upper_mark_eV": -0.1}, "In 5p": {"electrons_per_atom": 0.8, "centre_eV": null, "lower_mark_eV": null, "upper_mark_eV": -1.8}, "Br 4p": {"electrons_per_atom": 5.5, "centre_eV": -2.31, "lower_mark_eV": -3.4, "upper_mark_eV": -1.5}}, "shares_within_0.3_eV_of_the_valence_band_top_percent": {"Br 4p": 50, "In 5s": 44, "Y 4d": 3, "the rest": 3}, "shares_within_0.3_eV_of_the_conduction_band_bottom_percent": {"Y 4d": 68, "In 5p": 18, "Br 4p": 6, "the rest": 7}, "shares_of_the_highest_filled_state_percent": {"Br 4p": 52, "In 5s": 44, "Y 4d": 2, "the rest": 3}, "shares_of_the_lowest_empty_state_percent": {"Y 4d": 68, "In 5p": 22, "Br 4p": 3, "the rest": 7}}, "ground_state": {"method": "r²SCAN+rVV10", "program": "our DFT code", "energy_above_hull_meV_per_atom": 32, "magnetic_order": "none"}, "notes_on_the_results": {"notes": ["Part of Y 4d lies far down, among the s bands, which pull its lower mark down to −13.6 eV, and can pull its centre too, which comes out at −3.80 eV, so neither is given as a value.", "Part of In 5p lies far down, among the s bands, which pull its lower mark down to −14.4 eV, and can pull its centre too, which comes out at −4.43 eV, so neither is given as a value."]}, "run_times": {"this_property": ["Our DFT code, r²SCAN+rVV10 single point with density of states (10 atoms, 4×4×4 k-mesh, 9×9×9 k-mesh for the density of states): 42 s on 16 vCPUs (Intel Xeon)."]}}